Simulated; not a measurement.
{"formula": "Sr3SnTe4", "space_group": "P4/mmm", "property": "band gap under pressure", "method": {"name": "r²SCAN+rVV10, from cells of slightly less and more volume with the shape and atoms relaxed, at 0 K", "program": "dft", "known_error": "In our tests of r²SCAN on nine mostly stiff crystals without moments, the gap's dE/d ln V was on average 1.0 eV from the measured one and its dE/dP 7 meV per GPa, though a soft crystal's error per GPa can be many times that."}, "notes": ["The slopes leave out spin–orbit coupling, which can change them.", "The remaining notes are on the crystal's structure and ground state.", "Without spin–orbit coupling, a narrow gap in r²SCAN+rVV10 of a compound of Sb, Te, Hg or Tl can be too wide as well as too narrow.", "With spin–orbit coupling a gap in r²SCAN+rVV10 is usually too narrow, so it needn't be nearer the real one than the gap without."], "values": {"gap_slope_with_pressure_meV_per_GPa": -39.6, "gap_slope_with_log_volume_eV": 1.53, "least_direct_gap_slope_with_log_volume_eV": 1.53, "hydrostatic_bulk_modulus_GPa": 38.5}, "structure": {"cell": {"a": 4.657, "c": 13.226}, "sites": [["Sr", "1a", 0, 0, 0], ["Sr", "2h", 0.5, 0.5, 0.2523], ["Sn", "1b", 0, 0, 0.5], ["Te", "1c", 0.5, 0.5, 0], ["Te", "1d", 0.5, 0.5, 0.5], ["Te", "2g", 0, 0, 0.2547]], "relaxed_in": "r²SCAN+rVV10", "starting_structure": "a calculated one, made by putting other elements into a structure from the Materials Project or the Crystallography Open Database and relaxing it with the learned potential PET-OMat"}, "ground_state": {"method": "r²SCAN+rVV10", "program": "dft", "energy_above_hull_meV_per_atom": 24, "band_gap_eV": 0.98, "band_gap_with_spin_orbit_eV": 0.85, "magnetic_order": "none"}, "notes_on_the_results": {"notes": ["With 2% less and more volume (steps of 0.02 in ln V), and the shape and atoms relaxed, the pressure changes by +0.80 and −0.74 GPa, which is a bulk modulus of 38.5 GPa. Each 1% of volume changes a by 0.33% and c by 0.34%.", "The r²SCAN+rVV10 gap changes by −31 meV when squeezed and by +30 meV when stretched, so dE/d ln V is 1.53 eV and dE/dP is −39.6 meV per GPa.", "The gap stays direct, so the least direct gap has nearly the same slope."]}, "run_times": {"this_property": ["r²SCAN+rVV10 relaxation in a fixed cell, 5 runs (8 atoms, 128 k-points): from 7 s (1 step) to 15 s (4 steps) on 16 vCPUs (AMD EPYC), summing to 47 s.", "r²SCAN+rVV10 single point with band energies, 3 runs (8 atoms): from 12 s (32 k-points, bands at 22 k-points) to 17 s (100 k-points, bands at 30 k-points) on 4 vCPUs (AMD EPYC), summing to 42 s.", "Together these used 15 vCPU-minutes."]}}